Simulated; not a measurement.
{"formula": "BiAl2Se4", "space_group": "P4/nnc", "property": "point defect", "of": {"defect": "Br on Se's site"}, "method": {"name": "HSE06 supercell at one k-point, with the atoms held where r²SCAN+rVV10 left them after a search in PBEsol, and corrected for its size", "program": "VASP 6.6.1, with our DFT code for the band gap and the permittivities, and pydefect 0.10.1 for the correction", "known_error": "Twenty donors' levels were 0.13 eV from measured ones on average, but the eight deeper than 0.1 eV were 0.3 off and the worst 1.2."}, "notes": ["Charges from +1 to −1 were calculated, in a supercell of 56 atoms whose images lie 11.0 Å apart. There, at one mean-value k-point, away from Γ, VASP relaxed ten defect structures with PBEsol, and then, with r²SCAN+rVV10, the best at each charge that the defect held. A relaxation stops, often at its first step in the second functional, once it is predicted to gain under 4 meV more in the first or 8 meV in the second, and that gain is counted. One that runs out of steps may have up to 50 meV left. The size correction (after Kumagai and Oba) uses a static permittivity of 8.7 to 17.3 by axis.", "Only the nearest neighbours are listed, so longer bonds may be left out.", "In such a compound of Bi, HSE06's gap may be too wide as well as too narrow, and the levels' depths err with it.", "The remaining notes are on the crystal's structure and ground state.", "Without spin–orbit coupling, the gap in r²SCAN+rVV10 of a compound of Pb, Bi or Po can be far wider than the real one, as it is in PbTe and Bi₂Te₃.", "With spin–orbit coupling a gap in r²SCAN+rVV10 is usually too narrow, so it needn't be nearer the real one than the gap without."], "caution": "The crystal's structure or ground state is in some doubt; see the notes after the results.", "values": {"host_band_gap_eV": 3.02, "stable_charges": [1, -1], "transition_levels": [{"charges": "+1/-1", "above_valence_band_eV": 2.26, "below_conduction_band_eV": 0.76}]}, "structure": {"origin_choice": 2, "cell": {"a": 7.793, "c": 12.445}, "sites": [["Bi", "4e", 0.25, 0.25, 0.1235], ["Al", "4c", 0.25, 0.75, 0.75], ["Al", "4d", 0.25, 0.75, 0], ["Se", "16k", 0.0785, 0.5893, 0.1253]], "relaxed_in": "r²SCAN+rVV10", "starting_structure": "a calculated one from the Materials Project"}, "ground_state": {"method": "r²SCAN+rVV10", "program": "our DFT code", "energy_above_hull_meV_per_atom": 0, "magnetic_order": "none"}, "notes_on_the_results": {"notes": ["VASP then ran HSE06 on four of the defect's structures and on the perfect cell, with the atoms held. Those are the states that were stable in r²SCAN or might become so, and the hybrid hasn't tested any other charge. The valence-band top is the perfect cell's highest level, moved by r²SCAN's step from its k-point to the true top, and the gap of 3.0 eV is HSE06's by our DFT code. These values leave out spin–orbit coupling, which narrows the ground state's gap by 0.87 eV.", "As the Fermi level rises through the gap, the defect's charge goes from +1 to −1. (+1/−1) lies 2.26 eV above the valence-band top and 0.76 eV below the conduction-band bottom. It takes more than one electron at once (negative U), and there the charge 0 lies 0.18 eV higher.", "Counting from the valence-band top, the study from r²SCAN+rVV10's energies, in the same gap, has (+1/0) at 2.16 eV; (0/−1) unsettled at 2.31 eV. That study's energy at a charge of 0 isn't plain r²SCAN's, whose self-interaction tends to spread a carrier. The trapped electron's energy is taken from its orbital, as calculated in the same structure without that carrier.", "At a charge of +1, it has 2 Al at 2.49 Å, where Se had 2 Al at 2.40 Å. At a charge of −1, it has 1 Al at 2.39 Å, where Se had 2 Al at 2.40 Å (of which 1 Al is now 3.10 Å away), and lies 1.1 Å off the site, and one Bi atom has moved 0.9 Å towards the defect's site.", "With self-interaction taken out, the study in r²SCAN traps an electron 0.86 eV from the conduction-band bottom, at a charge of 0. Methods can differ by half an eV or more on such a carrier, even on one structure.", "The remaining notes are on the crystal's structure and ground state.", "The ground state's band edges weren't searched for again with spin–orbit coupling, so its gap with that may be too wide."]}, "run_times": {"this_property": ["Our DFT code, r²SCAN single point (28 atoms, 18 k-points): 23 s on 4 vCPUs (AMD EPYC).", "Our DFT code, r²SCAN single point (28 atoms, 75 k-points): 14 s on 16 vCPUs (AMD EPYC).", "Our DFT code, r²SCAN single point with band energies, 6 runs (28 atoms, 18 k-points): from 11 s (bands at 8 k-points) to 19 s (bands at 30 k-points) on 16 vCPUs (AMD EPYC), summing to 1.7 min.", "Our DFT code, r²SCAN single point with band energies (28 atoms, 32 k-points, bands at 4 k-points): 33 s on 4 vCPUs (AMD EPYC).", "Our DFT code, HSE06 single point with band energies (28 atoms, 18 k-points, bands at 5 k-points): 3.6 min on 32 vCPUs (AMD EPYC).", "Our DFT code, r²SCAN DFPT Γ-point phonons, permittivity and Born charges with their ground state (28 atoms, 36 k-points, further k-points of its own for the field's response): 2.7 min on 16 vCPUs (AMD EPYC).", "pydefect, finite-size charge corrections, 25 runs: 2 to 5 s each on 4 vCPUs, summing to 78 s.", "Its runs, timed or not, include those on the perfect crystal, and the semilocal search for the defect's structures."]}}